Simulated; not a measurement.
{"formula": "Cs2S2O7", "space_group": "C2/c", "property": "refractive index and optical absorption", "method": {"name": "r²SCAN by independent particles, moved to HSE06's gap, without excitons, local fields, phonons or spin–orbit coupling", "program": "dft", "known_error": "In our tests on 54 crystals with direct gaps over 1.2 eV, it missed the refractive index measured below the gap by 3% on average, while Abbe numbers were about a quarter too high, and absorption near the edge was often only half the measured."}, "notes": ["The onsets share the error of HSE06's gap. In our tests on 19 crystals other than halides to which it gave over 6 eV, HSE06 missed the measured gap, mostly an edge of absorption, by 0.65 eV on average, and was usually too narrow.", "The remaining notes are on the crystal's structure and ground state.", "The gap in r²SCAN is typically 20 to 30% too narrow, by our tests."], "structure": {"cell": {"a": 13.516, "b": 7.917, "c": 7.995, "beta": 90.56}, "sites": [["Cs", "8f", 0.144, 0.1609, 0.3313], ["S", "8f", 0.0946, 0.312, 0.8397], ["O", "4e", 0, 0.5895, 0.25], ["O", "8f", 0.0538, 0.2093, 0.9726], ["O", "8f", 0.1401, 0.2118, 0.7088], ["O", "8f", 0.1539, 0.4537, 0.895]], "relaxed_in": "r²SCAN", "starting_structure": "a guess, made by putting other elements into another crystal's structure, and relaxing or resizing it with learned potentials"}, "values": {"refractive_index_at_long_wavelengths": 1.55, "electronic_permittivity": 2.39, "refractive_index_at_589_nm": 1.56, "birefringence_at_long_wavelengths": 0.005, "birefringence_at_589_nm": 0.005, "abbe_number": 76, "onset_of_direct_absorption_at_1_per_μm_eV": 8.25, "onset_above_band_gap_eV": 1.13, "onset_of_direct_absorption_at_10_per_μm_eV": 8.86, "direct_absorption_at_589_nm_per_μm": 0, "efficiency_of_an_ideal_solar_cell_0.5_μm_thick_by_direct_absorption_percent": 0.0}, "ground_state": {"method": "r²SCAN", "program": "dft", "energy_above_hull_meV_per_atom": 0, "magnetic_order": "none"}, "notes_on_the_results": {"notes": ["Every transition is moved up by 1.12 eV, which makes the least direct gap 7.13 eV, as in HSE06. That is also its band gap.", "The transition across r²SCAN's least direct gap, at Γ, is forbidden or nearly so: its Kane energy 2|p|²/m is under 0.01 eV. The first transition at that point whose mean Kane energy is 1 eV or more lies 1.86 eV higher.", "Direct absorption that is under 1 per μm, but can still matter in a thick piece, begins at the least direct gap of 7.13 eV.", "Some polarisation reaches 1 per μm at 8.19 eV, and at 8.29 eV all of them do, a spread of 0.10 eV. The first polarisation lies at 43° from c and the last at 38° from a, 84° apart.", "Up to 14 eV, the mean ε₂, smoothed by 0.1 eV, has peaks of 3.5 at 10.2 eV, 2.7 at 11.1 eV and 2.2 at 11.8 eV."]}, "run_times": {"this_property": ["HSE06 single point with band energies (22 atoms, 18 k-points, bands at 5 k-points): 29 s on 16 vCPUs (Intel Xeon).", "r²SCAN single point with independent-particle optics (22 atoms, 36 k-points, 161 bands, k·p interpolation between the k-points): 1.7 min on 4 vCPUs (Intel Xeon).", "r²SCAN single point with independent-particle optics (22 atoms, 36 k-points, 1 k-point for the optics, 55 empty bands): 38 s on 4 vCPUs (Intel Xeon).", "Together these used 17 vCPU-minutes."]}}